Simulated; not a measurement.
{"formula": "Sr2Rh4SnSb3", "space_group": "P-4m2", "property": "orbital make-up of the electronic states", "method": {"name": "r²SCAN, with Löwdin's projections of the states", "program": "our DFT code", "known_error": "In our tests on 61 crystals, our DFT code and VASP agreed within 0.05 eV on a centre and 1 point on a share nine times in ten, but another choice of orbitals often changes a share by 10 to 60% of itself, and typically moves a centre by 0.1 eV, or by 0.3 for an early metal's d and 0.7 for a metal's p."}, "notes": ["Our DFT code projects the states on free atoms' orbitals, made orthogonal by Löwdin's method, and our own script averages over energy, so counts and shares are approximate.", "A shell's centre is the mean energy of the middle 80% of its filled states, over all its element's atoms, and its marks are the means around their 10% and 90% points. Its count includes its share of the bonds, so a formally empty shell has one too.", "Energies are from the Fermi level, and states are counted down to −12 eV, or −17 for Sn 5s, Sn 5p, Sb 5s and Sb 5p. A shell may have gaps between its marks, so its centre is a mean and needn't be a level. Weight in a distant band can pull a mark far out, and the centre too.", "Densities of states are of both spins, and are converged to about 5%, except beside narrow peaks and in dips. Those at the Fermi level are averaged over about 0.1 eV, so beside a steep edge they take in its tail.", "The rest of the states lies in shells that aren't named, such as most elements' outer s, or in no orbital, as between the atoms. Most metals' empty p shells aren't projected on, so their neighbours' counts and shares take in part of that weight.", "The empty d shell of Sr is projected on for the shares, and not for the counts.", "The d shell of Sr is wide enough to take in part of the neighbours' states, so its weight at the Fermi level can be too high.", "These states are calculated without spin–orbit coupling, which would split Sb 5p and Sn 5p."], "caution": "The crystal's structure or ground state is in some doubt; see the notes after the results.", "structure": {"cell": {"a": 4.529, "c": 10.736}, "sites": [["Sr", "2g", 0, 0.5, 0.2484], ["Rh", "1a", 0, 0, 0], ["Rh", "1b", 0.5, 0.5, 0], ["Rh", "2g", 0, 0.5, 0.6282], ["Sn", "1c", 0.5, 0.5, 0.5], ["Sb", "1d", 0, 0, 0.5], ["Sb", "2g", 0, 0.5, 0.8722]], "relaxed_in": "r²SCAN", "starting_structure": "a calculated one from the Alexandria database"}, "values": {"filled_shells": {"Rh 4d": {"electrons_per_atom": 8.6, "centre_eV": -2.5, "lower_mark_eV": -4.4, "upper_mark_eV": -1.1}, "Sn 5s": {"electrons_per_atom": 1.5, "centre_eV": -7.74, "lower_mark_eV": -9.8, "upper_mark_eV": -2.9}, "Sn 5p": {"electrons_per_atom": 2.8, "centre_eV": -3.19, "lower_mark_eV": null, "upper_mark_eV": -0.5}, "Sb 5s": {"electrons_per_atom": 1.6, "centre_eV": -10.14, "lower_mark_eV": -10.9, "upper_mark_eV": -5.7}, "Sb 5p": {"electrons_per_atom": 3.5, "centre_eV": -3.69, "lower_mark_eV": -5.3, "upper_mark_eV": -0.7}}, "states_at_the_fermi_level_per_eV_per_atom": 0.55, "mean_states_per_eV_per_atom_in_ranges_from_the_fermi_level": {"−1.5 to 0 eV": 0.6, "−0.3 to 0 eV": 0.66, "0 to 0.3 eV": 0.52, "0 to 1.5 eV": 0.45}, "shares_at_the_fermi_level_percent": {"Rh 4d": 46, "Sb 5p": 22, "Sr 4d": 15, "Sn 5p": 7, "Sb 5s": 2, "Sn 5s": 1, "the rest": 6}, "states_at_the_fermi_level_per_eV_per_atom_of_its_element": {"Sr 4d": 0.43, "Rh 4d": 0.63, "Sn 5s": 0.038, "Sn 5p": 0.41, "Sb 5s": 0.034, "Sb 5p": 0.41}}, "ground_state": {"method": "r²SCAN", "program": "our DFT code", "energy_above_hull_meV_per_atom": 0, "magnetic_order": "ferromagnetic", "kind_of_order_is_decided_in_this_method": false}, "notes_on_the_results": {"notes": ["Part of Sn 5p lies far down, among the s bands, which pull its lower mark down to −7.0 eV, so that isn't given as a value.", "Within 1.5 eV of the Fermi level the density of states, per eV and atom and averaged over about 0.1 eV, is highest (0.70) at the lower end of that range. Within 1.5 eV of the Fermi level it is lowest (0.28) at +1.35 eV.", "The remaining notes are on the crystal's structure and ground state.", "The magnetic order is undecided, since the lowest states are too close to rank with confidence. DFT often gives a metal weak moments that the real one lacks, so this one's may not be real."]}, "run_times": {"this_property": ["Our DFT code, r²SCAN single point with density of states, 2 runs (10 atoms, 256 k-points, 1,350-point k-mesh for the density of states, spin-polarised): 71 to 96 s each on 16 vCPUs (AMD EPYC).", "Of these, the runs added for the analysis of the shells (methods run: r²SCAN) used 26 vCPU-minutes.", "Of these, the runs added for the analysis of the Fermi level (methods run: r²SCAN) used 19 vCPU-minutes.", "A calculation may also rest on runs that weren't added for it."]}}